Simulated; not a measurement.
{"formula": "Y6ZnTe2", "space_group": "Pnma", "property": "relaxed structure and formation energy", "method": {"name": "r²SCAN+rVV10", "program": "dft", "known_error": "On compounds with a large volume per atom in our tests, it missed measured formation enthalpies by 0.06 eV per atom and volumes by 1.7% on average. Its competing phases and elements may have used any of our builds. Put on one zero, their energies agreed within 0.13 meV per atom in nine of ten, but about one magnetic run in fifty ended in another state."}, "notes": ["A learned potential took the relaxation's first steps, and DFT finished it. No distortion of lower symmetry was looked for, except any that an order of spins or orbitals brings, so the crystal may be unstable against one.", "The values with spin–orbit coupling rest on a further run, with no atom moved and the spins started along c. All the others leave it out.", "The hull is built from a list of measured and predicted phases of these elements, in the same method. Most of those were relaxed by a learned potential and then loosely by DFT, which in a few left the potential's cell as it was.", "In our tests the cohesive energies of 22 transition metals missed by 0.4 eV per atom on average, and a compound carries its elements' errors in proportion.", "The states at the Fermi level are averaged over about 0.1 eV.", "A label such as Y1 counts that element's sites, in the structure's order.", "The formation energy is relative to hcp Y (ferromagnetic in r²SCAN+rVV10, unlike the real metal; the moments lower that metal by about 40 meV per Y atom), hcp Zn and trigonal Te."], "caution": "Some of these results are doubtful; see the notes after them.", "values": {"formation_energy_eV_per_atom": -0.813, "energy_above_hull_meV_per_atom": 0, "cohesive_energy_eV_per_atom": 4.45, "band_gap_eV": 0.0, "states_at_fermi_level_per_eV_per_atom": 0.57, "unenhanced_sommerfeld_coefficient_mJ_per_K2_per_mol_of_atoms": 1.34, "density_g_per_cm3": 5.54, "volume_Å3_per_atom": 28.44, "magnetic_order": "ferrimagnetic", "kind_of_order_is_decided_in_this_method": false, "net_moment_μB_per_formula_unit": 0.02, "formation_energy_with_spin_orbit_eV_per_atom": -0.809, "band_gap_with_spin_orbit_eV": 0.0, "states_at_fermi_level_with_spin_orbit_per_eV_per_atom": 0.57, "dimensions_of_bonding": 3, "is_polar": false, "nearest_neighbours_Å": {"Y–Zn": 2.97, "Y–Te": 3.08}, "neighbours": {"Y1": "1 Te at 3.13 Å, 9 Y at 3.34 to 3.80 Å and 1 Zn at 3.39 Å", "Y2": "2 Zn at 3.00 Å, 1 Te at 3.22 Å and 8 Y at 3.34 to 3.70 Å", "Y3": "2 Zn at 2.97 Å, 3 Te (1 at 3.09 and 2 at 3.15 Å) and 3 Y (1 at 3.46 and 2 at 3.66 Å)", "Y4": "4 Te (1 at 3.08, 2 at 3.22 and 1 at 3.36 Å), 9 Y at 3.45 to 4.09 Å and 1 Zn at 3.65 Å", "Y5": "4 Te (2 at 3.14 and 2 at 3.15 Å) and 7 Y at 3.63 to 3.94 Å", "Y6": "3 Zn (2 at 3.01 and 1 at 3.19 Å), 2 Te at 3.19 Å and 5 Y (2 at 3.66, 1 at 3.70 and 2 at 3.71 Å)", "Zn": "9 Y at 2.97 to 3.65 Å", "Te1": "7 Y at 3.08 to 3.19 Å", "Te2": "8 Y at 3.14 to 3.36 Å"}, "lowest_mixture_of_other_formulas": [{"formula": "Y7Zn2Te2", "space_group": "Imm2", "share_of_atoms": 0.599, "formation_energy_eV_per_atom": -0.739, "structure_is_from": "Alexandria"}, {"formula": "Y8Te3", "space_group": "C2/m", "share_of_atoms": 0.374, "formation_energy_eV_per_atom": -0.882, "structure_is_from": "the Materials Project"}, {"formula": "Y6ZnTe5", "space_group": "C2/m", "share_of_atoms": 0.027, "formation_energy_eV_per_atom": -1.411, "structure_is_from": "Alexandria"}], "energy_above_that_mixture_meV_per_atom": -3}, "structure": {"cell": {"a": 21.583, "b": 4.092, "c": 11.593}, "sites": [["Y", "4c", 0.0046, 0.25, 0.1136], ["Y", "4c", 0.1114, 0.25, 0.8144], ["Y", "4c", 0.1575, 0.25, 0.5284], ["Y", "4c", 0.265, 0.25, 0.2465], ["Y", "4c", 0.3572, 0.25, 0.5663], ["Y", "4c", 0.4744, 0.25, 0.8781], ["Zn", "4c", 0.4235, 0.25, 0.1364], ["Te", "4c", 0.123, 0.25, 0.2695], ["Te", "4c", 0.2378, 0.25, 0.9611]], "relaxed_in": "r²SCAN+rVV10", "before_relaxation": {"source": "a guess, made by putting other elements into another crystal's structure, and relaxing or resizing it with learned potentials", "space_group": "Pnma", "cell": {"a": 21.78, "b": 4.111, "c": 11.529}, "sites": [["Y", "4c", 0.0067, 0.25, 0.1125], ["Y", "4c", 0.1104, 0.25, 0.8182], ["Y", "4c", 0.1577, 0.25, 0.5331], ["Y", "4c", 0.2649, 0.25, 0.2507], ["Y", "4c", 0.3566, 0.25, 0.5694], ["Y", "4c", 0.4736, 0.25, 0.8781], ["Zn", "4c", 0.4255, 0.25, 0.1371], ["Te", "4c", 0.1237, 0.25, 0.2723], ["Te", "4c", 0.2376, 0.25, 0.9657]]}}, "notes_on_the_results": {"notes": ["Through its 1 to 4 Te, each Y shares a face with 0 to 1 Y, edges with 0 to 7 Y, and corners with 6 to 18 Y (Y–Te–Y 65 to 143°). That count leaves out Zn.", "Learned potentials relaxed some other structures of this formula and put them higher, and DFT didn't calculate them, so one may still be lower. The nearest is in space group P-62m, and is estimated to lie about 25 meV per atom higher.", "The relaxed crystal is itself among the listed phases, one built by analogy with a form of Lu₆CuTe₂.", "The magnetic order is undecided, since the lowest states are too close to rank with confidence. DFT often gives a metal weak moments that the real one lacks, so this one's may not be real."]}, "run_times": {"relaxation_and_ground_state": ["The learned potential PET-MAD, first guess at the structure, which DFT may not use (36 atoms): 11 s on 4 vCPUs (AMD EPYC).", "r²SCAN+rVV10 single point, 20 runs: from 23 s (36 atoms, 42 k-points, light settings) to 13 min (72 atoms, 48 k-points, spin-polarised) on 16 vCPUs (Intel Xeon), summing to 1.8 h.", "r²SCAN+rVV10 relaxation (36 atoms, 42 k-points, spin-polarised, 6 steps): 5.3 min on 16 vCPUs (Intel Xeon).", "r²SCAN+rVV10 single point with band energies (36 atoms, 96 k-points, bands at 66 k-points, spin-polarised): 7.8 min on 16 vCPUs (Intel Xeon).", "r²SCAN+rVV10 single point with density of states (36 atoms, 24 k-points, 192-point k-mesh for the density of states, spin-polarised): 2.9 min on 16 vCPUs (Intel Xeon).", "r²SCAN+rVV10+SOC single point with density of states (36 atoms, 24 k-points, 192-point k-mesh for the density of states): 9.4 min on 16 vCPUs (Intel Xeon).", "Together these used 35 vCPU-hours."]}}